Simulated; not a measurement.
{"formula": "Zr3RhC", "space_group": "Cmcm", "property": "electric field gradients and quadrupole couplings", "method": {"name": "r²SCAN", "program": "dft", "known_error": "In our tests on 74 crystals, 83 quadrupole couplings of various elements lay typically 10% from the measured ones, and within 25% four times in five, though small ones can be far off."}, "notes": ["The gradients are for atoms at rest. Vzz is the tensor's principal value of largest size. A coupling is the size of eQVzz/h, for the isotope's tabulated quadrupole moment Q (Stone, IAEA, INDC(NDS)-0833, 2021). A site's number counts its element's sites in the structure's order."], "caution": "Some of these results are doubtful; see the notes after them.", "structure": {"cell": {"a": 3.323, "b": 11.698, "c": 8.929}, "sites": [["Zr", "4c", 0, 0.061, 0.25], ["Zr", "8f", 0, 0.3712, 0.0611], ["Rh", "4c", 0, 0.7475, 0.25], ["C", "4a", 0, 0, 0]], "relaxed_in": "r²SCAN", "starting_structure": "a calculated one from the Open Quantum Materials Database"}, "values": {"sites": {"Zr1": {"Vzz_1e21_V_per_m2": -11.5, "asymmetry": 0.42, "Vzz_axis": "along c", "isotope": "91Zr", "quadrupole_coupling_size_MHz": 48.8, "highest_NQR_line_MHz": 14.2}, "Zr2": {"Vzz_1e21_V_per_m2": 9.59, "asymmetry": 0.22, "Vzz_axis": "at 84° to its shortest bond (to C)", "isotope": "91Zr", "quadrupole_coupling_size_MHz": 40.8, "highest_NQR_line_MHz": 12.1}, "Rh": {"Vzz_1e21_V_per_m2": 7.94, "asymmetry": 0.34}, "C": {"Vzz_1e21_V_per_m2": 0.33, "asymmetry": 0.47}}}, "ground_state": {"method": "r²SCAN", "program": "dft", "energy_above_hull_meV_per_atom": 30, "magnetic_order": "none"}, "notes_on_the_results": {"notes": ["At Rh and C, a coarser mesh of k-points may change the gradient by up to a quarter, or by 0.04 × 10²¹ V/m² where it is small."]}, "run_times": {"this_property": ["r²SCAN single point with electric field gradients, 2 runs (10 atoms): 13 s (1,176 k-points) and 31 s (2,430 k-points) on 16 vCPUs (AMD EPYC)."]}}